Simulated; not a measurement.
{"formula": "Ag2SnTe2Se", "space_group": "Cmc2_1", "property": "surface energy and band edges", "of": {"face": "(2 0 1)", "terminations": ["Sn, with Se at 0.64 Å beneath it as cut", "Te, with Ag at 0.72 Å beneath it as cut"]}, "method": {"name": "r²SCAN+rVV10 on a slab", "program": "dft"}, "notes": ["The cut breaks 5.3 Ag–Te (2.75 to 2.79 Å), 1.3 Ag–Se (2.66 Å), 1.3 Sn–Se (2.67 Å) and 1.3 Sn–Te (2.72 Å) bonds per nm², for the two new faces together.", "The slab's two sides differ, so its energy and stress are their means, and any pair of numbers is in the order of the terminations.", "The slab is bare and stoichiometric. A learned potential (PET-OMat) chose its cut.", "The values leave out spin–orbit coupling.", "The remaining notes are on the crystal's structure and ground state.", "The ground state's two gaps alone don't show whether spin–orbit coupling has inverted the bands.", "r²SCAN+rVV10 puts Cu's and Ag's filled d levels too high, so such a compound's gap is typically 0.6 to 1.1 eV too narrow, and can close."], "caution": "Some of these results are doubtful; see the notes after them.", "structure": {"cell": {"a": 13.449, "b": 7.629, "c": 7.246}, "sites": [["Ag", "8b", 0.1559, 0.1683, 0], ["Sn", "4a", 0, 0.3402, 0.494], ["Te", "8b", 0.1681, 0.1746, 0.379], ["Se", "4a", 0, 0.3385, 0.8631]], "relaxed_in": "r²SCAN+rVV10", "starting_structure": "a calculated one from the Alexandria database", "slab": {"atoms": 60, "thickness_A": 24.6, "surface_cell": {"a": 7.63, "b": 10.6, "gamma": 68.9}}}, "values": {"mean_surface_energy_J_per_m2": null, "ionisation_energy_eV": null, "electron_affinity_eV": null}, "ground_state": {"method": "r²SCAN+rVV10", "program": "dft", "energy_above_hull_meV_per_atom": 58, "magnetic_order": "none"}, "notes_on_the_results": {"notes": ["As cut, the slab seems to have an electric field inside, from a polar cut or from charge that passes between its sides, and it wasn't relaxed. Another termination of this face needn't have one. Such a field tilts a slab's levels, and makes its energy depend on its thickness. So its figures are unreliable, and none is given as a value."], "on_the_method": {"known_error": "None applies, since it gives no value."}}, "run_times": {"this_property": ["The learned potential PET-OMat, first guess at the structure, which DFT may not use (12 atoms): 8 s on 4 vCPUs (AMD EPYC).", "The learned potential PET-OMat, screening and relaxations of candidate slabs, 4 runs (at most 128 atoms): from 44 s (1 face) to 6.0 min (12 faces) on 16 vCPUs, summing to 9.2 min.", "r²SCAN+rVV10 relaxation in a fixed cell (24 atoms, 12 k-points, cell with vacuum, 6 steps): 91 s on 4 vCPUs (AMD EPYC 9R45).", "r²SCAN+rVV10 relaxation in a fixed cell (36 atoms, 12 k-points, cell with vacuum, 4 steps): 5 s on one H100 GPU.", "r²SCAN+rVV10 single point, 8 runs: from 24 s (12 atoms, 80 k-points) to 4.5 min (12 atoms, 672 k-points) on 4 vCPUs, summing to 14 min.", "r²SCAN+rVV10 single point, 2 runs (cell with vacuum): 2.3 min (36 atoms, 64 k-points) and 4.6 min (60 atoms, 48 k-points) on 16 vCPUs (AMD EPYC).", "r²SCAN+rVV10 single point (60 atoms, 12 k-points, cell with vacuum): 6 s on one H100 GPU.", "r²SCAN+rVV10 single point with band energies, 2 runs: 38 s (12 atoms, 64 k-points, bands at 1 k-point) and 2.9 min (36 atoms, 16 k-points, bands at 16 k-points, cell with vacuum) on 4 vCPUs (Intel Xeon).", "HSE06 single point with band energies (12 atoms, 48 k-points, bands at 2 k-points): 45 s on 16 vCPUs (Intel Xeon).", "HSE06 single point (12 atoms, 48 k-points): 9.0 min on 16 vCPUs (AMD EPYC 7R43).", "HSE06 single point with band energies (12 atoms, 48 k-points, bands at 4 k-points): 3.1 min on 16 vCPUs (AMD EPYC).", "r²SCAN+rVV10 single point with band energies (12 atoms, 48 k-points, bands at 1 k-point): 23 s on 4 vCPUs (Intel Xeon).", "r²SCAN+rVV10 single point with band energies, 2 runs (36 atoms, 16 k-points, bands at 16 k-points, cell with vacuum): 76 to 90 s each on 16 vCPUs (Intel Xeon).", "r²SCAN+rVV10 single point, 2 runs: 36 s (24 atoms, 9 k-points, cell with vacuum) and 46 s (12 atoms, 96 k-points) on 4 vCPUs (Intel Xeon).", "r²SCAN+rVV10 single point, 7 runs (cell with vacuum): from 9 s (24 atoms, 9 k-points) to 6.0 min (60 atoms, 48 k-points) on 16 vCPUs (Intel Xeon), summing to 9.8 min.", "HSE06 single point, 2 runs (24 atoms, 9 k-points, cell with vacuum): 82 s to 2.8 min each on 16 vCPUs (Intel Xeon).", "r²SCAN+rVV10 relaxation in a fixed cell, 4 runs (12 k-points, cell with vacuum): from 49 s (24 atoms, 7 steps) to 1.7 min (36 atoms, 10 steps) on 16 vCPUs (Intel Xeon), summing to 5.1 min.", "Together these used 15 vCPU-hours and 11 s of an H100.", "These runs were for 6 cuts of its faces together."]}}